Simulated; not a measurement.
{"formula": "Ba2HfO4", "space_group": "I4/mmm", "property": "point defect", "of": {"defect": "O vacancy", "site": ["O", "4e", 0, 0, 0.1561]}, "method": {"name": "r²SCAN supercell at one k-point, searched from several starting structures in PBEsol, corrected for its size, and set against HSE06's band edges", "program": "VASP 6.6.1, with our DFT code for the band edges and the permittivity, and pydefect 0.10.1 for the correction", "known_error": "Seven anion vacancies' levels were 0.6 eV from measured ones on average; formation energies were 0.5 eV off for Schottky and Frenkel pairs, nearly all in halides, and a like calculation of neutral oxygen vacancies was 0.8 eV off."}, "notes": ["Charges from +2 to 0 were calculated, in a supercell of 63 atoms whose images lie 11.1 Å apart. There, at one mean-value k-point, away from Γ, VASP relaxed five defect structures with PBEsol, and then, with r²SCAN, the best at each charge that the defect held. A relaxation stops, often at its first step in the second functional, once it is predicted to gain under 4 meV more in the first or 8 meV in the second, and that gain is counted. One that runs out of steps may have up to 50 meV left. The size correction (after Kumagai and Oba) uses a static permittivity of 19 to 34 by axis. Of two sites it is on the one that is lowest at a charge of +2, by 0.51 eV in PBEsol. Its other charges were started only there, and on another site its levels may differ.", "The remaining notes are on the crystal's structure and ground state.", "The gap in r²SCAN is typically 20 to 30% too narrow, by our tests."], "caution": "Some of these results are doubtful; see the notes after them.", "structure": {"cell": {"a": 4.166, "c": 13.482}, "sites": [["Ba", "4e", 0, 0, 0.3524], ["Hf", "2a", 0, 0, 0], ["O", "4c", 0, 0.5, 0], ["O", "4e", 0, 0, 0.1561]], "relaxed_in": "r²SCAN", "starting_structure": "a calculated one from the Materials Project"}, "values": {"host_band_gap_eV": 4.85, "stable_charges": [2, 1, 0], "further_charges_may_be_stable": true, "transition_levels": [{"charges": "+2/+1", "above_valence_band_eV": 2.81, "below_conduction_band_eV": 2.05}, {"charges": "+1/0", "above_valence_band_eV": 4.14, "below_conduction_band_eV": 0.72}], "formation_energy_with_fermi_level_at_valence_band_top_eV": {"+2": -5.94, "+1": -3.13, "0": 1.01}, "formation_energy_with_fermi_level_in_mid_gap_eV": -1.08, "growth_for_these_energies": {"favours_the_defect": "most", "chemical_potentials_from_elements_at_0_K_eV": {"O": -5.66}, "in_equilibrium_with": ["elemental Ba", "solid Ba₃Hf₂O₇ from the Materials Project"]}, "opposite_growth": {"chemical_potentials_from_elements_at_0_K_eV": {"O": -1.1}, "in_equilibrium_with": ["O₂ gas at 1000 K and 1 bar"], "adds_to_formation_energy_eV": 4.55}, "unpaired_electrons": {"+2": 0, "+1": 1, "0": 0}, "capture_of_a_carrier": {"charge_before": 1, "captures": "hole", "zero_phonon_line_eV": 2.81, "relaxation_energy_eV": 0.75, "mean_phonon_energy_meV": 44, "huang_rhys_factor": 17.0, "classical_barrier_to_nonradiative_capture_eV": 1.42, "emission_peak_if_radiative_eV": 2.06, "emission_width_at_300_K_eV": 0.51}}, "ground_state": {"method": "r²SCAN", "program": "our DFT code", "energy_above_hull_meV_per_atom": 0, "magnetic_order": "none"}, "notes_on_the_results": {"notes": ["Aligned by the mean electrostatic potential, HSE06's valence-band top lies 0.73 eV below r²SCAN's, and its conduction-band bottom 0.28 eV above r²SCAN's, whose gap is 3.84 eV with the supercell's settings. These values leave out spin–orbit coupling, which hardly changes the ground state's gap. Unless it is said below, a deep level stays put while those edges move, so its depth changes by that edge's shift.", "At a charge of +2, its nearest Hf (at first 2.10 Å away) moves about 0.2 Å outwards. At a charge of +1, with one unpaired electron and 58% of the atoms' spin on one Hf and three Ba, its nearest Hf (at first 2.10 Å away) moves about 0.15 Å outwards. At a charge of 0, its nearest Hf (at first 2.10 Å away) moves about 0.1 Å outwards.", "At a charge of +1 the defect can capture a hole from the valence-band top, which frees 2.81 eV. The atoms then move, by 2.1 amu^½ Å in mass-weighted distance, and give 0.75 eV to phonons, so the emission peaks at 2.06 eV. Of that relaxation, 0.31 eV is the correction for the cell's size, mostly for the ions' polarisation beyond it. The motion and its forces are only those within the cell. By the forces that set off that motion, the phonons' mean energy is 44 meV, and so the Huang–Rhys factor is 17. That makes the band 0.43 eV wide at half its height in the cold, and 0.51 eV at 300 K. The two states' parabolas cross 1.4 eV up, which is the classical barrier to capture without light. Any error in HSE06's gap passes into these energies. Stiff modes rule the phonons' mean energy, so the Huang–Rhys factor is a lower bound. The hole is taken from its band's edge, though by this method it first traps itself in this crystal, by 0.45 eV, which would lower the zero-phonon line by as much. In our tests in GaN, this method's emission peaks were 0.15 to 0.9 eV too low.", "No run was made at a negative charge, since the search stops where PBEsol shows no level of the defect's own for more electrons, so such a state isn't ruled out.", "O₂ is taken as no richer than at 1000 K and 1 bar, and all else is at 0 K. With the Fermi level less than 3.13 eV above the valence-band top its energy is below zero, so it would form until it had pushed the Fermi level back.", "HSE06 often makes so wide a gap too narrow, by a few tenths of an eV or, in the widest, by over 2 eV, so levels may lie further from one edge or both than is given, and one just inside the true gap may be missed. The edges' error also passes into the formation energies of charged states, and of those with a shallow or localised carrier."]}, "run_times": {"this_property": ["Our DFT code, r²SCAN single point (7 atoms, 72 k-points): 5 s on 4 vCPUs (AMD EPYC).", "Our DFT code, HSE06 single point with band energies (7 atoms, 75 k-points, bands at 6 k-points): 46 s on 16 vCPUs (AMD EPYC).", "Our DFT code, r²SCAN single point with band energies (7 atoms, 147 k-points, bands at 4 k-points): 6 s on 4 vCPUs (AMD EPYC).", "Our DFT code, r²SCAN DFPT Γ-point phonons, permittivity and Born charges with their ground state (7 atoms, 72 k-points, further k-points of its own for the field's response): 35 s on 4 vCPUs (AMD EPYC).", "pydefect, finite-size charge corrections, 8 runs: 2 to 3 s each on 4 vCPUs, summing to 20 s.", "Its runs, timed or not, include those on the perfect crystal, and any on an element, but not those behind its hull of competing phases."]}}